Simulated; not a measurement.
{"property": "hyperfine couplings of a paramagnetic defect, as ESR and ENDOR would see them", "host": "α-quartz SiO₂", "formula": "SiO2", "defect": "Re on a site of Si", "symbol": "Re_Si", "charge": 0, "spin_S": "1/2", "method": "Every coupling is calculated by DFT, and not measured, in the plane-wave PAW program VASP 6.6.1 (a patched build), with the tensors as in Szász, Hornos, Marsman and Gali (Phys. Rev. B 88, 075202). Each is under its method's name: the screened hybrid HSE06; DD-PBE0, an unscreened hybrid with a share of 1/ε∞ = 0.417 of exact exchange (with ε∞ from r²SCAN in our DFT code); the meta-GGA r²SCAN; or the GGA PBEsol. With less exact exchange a trapped carrier tends to spread further. The cell has 144 sites, on r²SCAN's lattice from our DFT code, with the Γ point alone, a cutoff of 400 eV and the PAW files O, Re_pv and Si_GW. The starting structure and the spin came from an earlier search over sites, shapes and spins, in r²SCAN and HSE06 in our DFT code. HSE06 relaxed it at that spin, aiming at forces under 0.05 eV/Å. Each method was then made self-consistent at that one structure and spin, from HSE06's orbitals. The contact term includes VASP's perturbative term for the core's polarisation at O and Re, which VASP finds with a GGA's potential in every method. It leaves out the frozen core's polarisation at Si. No quadrupole coupling is given for Re, as the field gradient there depends too much on the PAW file or on spin–orbit coupling. The calculation is scalar-relativistic, with no spin–orbit coupling, and so has no g shift and no orbital term. It has no vibrations either. Nuclear spins, moments and abundances are from EasySpin's table, after Stone (IAEA INDC(NDS)-0658 and 0650).", "lab_check": "For transition-metal guests' own nuclei, the method missed its check against 28 measured couplings: HSE06's median error in a coupling's size was 39%, with 8 within 30%. DD-PBE0's was 39%, r²SCAN's 51% and PBEsol's 48%. Even the 16 d³ and d⁵ ions of V to Fe, which have little orbital moment, were all too small in size in HSE06, by 30 to 57%. The 5 d⁷ and d⁸ ions of Co, Ni and Cu, whose orbital term is left out, were all too large, by 15 to 216%. For nuclei other than transition-metal guests' own, the method passed its check against 73 measured couplings of 45 centres: HSE06's median error in a coupling's size was 7%, with 65 within 30%. DD-PBE0's was 7%, r²SCAN's 10% and PBEsol's 19%. HSE06's median error in 16 measured quadrupole couplings' sizes was 8%, and 58 of 71 centres had the point group of their source's model. Signs weren't checked, and many of the measured values were read from abstracts or from others' tables. Another 8 measured centres have no finished calculation.", "known_error": "In tests in HSE06 on a few centres, the largest coupling of the atom with the most spin changed by up to 7% in a cell twice as large (5 centres, in SiC, AlN, Si₃N₄ and HfO₂), by up to 3% with a higher cutoff and finer grids (9 centres), and by under 1% when relaxed further (10). In the first two of those tests, weaker couplings changed by up to 11% and 6%. All of those were at the Γ point. For five more centres in smaller cells of InGaZnO₄, In₂O₃ and ZnO, three of them at a mean-value point, the higher cutoff and finer grids changed none by over 4%. In narrower gaps the spin reaches further, and the errors are larger: for Se⁺ in Si, in PBEsol, 512 sites on a mesh changed the nearest Si's coupling by about 20%, and a weaker one by over a factor of two. Each PAW file was tested on a few small radicals or free ions, against all-electron X2C in PySCF in the same functional, with the coupling's operator by our own code. Each isotope below has VASP's error in a for the worst test with s-like spin, and for the worst with pure p or d spin, whose a comes from polarisation alone, where there was such a test. Those errors are percentages of the all-electron HSE06 value, and a positive one lies on the side away from zero. With p or d spin, much of r²SCAN's and PBEsol's difference from HSE06 in a is this error in the core's treatment, so b and the atoms' spins compare the functionals more fairly. The field gradients weren't tested in that way. Quadrupole couplings of B, Zn, Ga, Ge and In may be somewhat off. Searching 47 defects again, with three times the random moves, found a state that was over 0.1 eV lower at 5 of their 154 stable charges (3%), all in oxides.", "definitions": "Couplings are for H = S·A·I, with the state's whole spin S, and include the sign of the isotope's magnetic moment. The isotropic part a is the contact term. The axial part b is half of the dipolar principal value of largest size, so an axial tensor has a + 2b along its axis and a − b across it. At g = 2, 28.0 MHz splits a line by 1 mT. Vzz is the electric field gradient's principal value of largest size, and η is |Vxx − Vyy|/|Vzz|. In the methods other than HSE06, b and Vzz are from the principal values whose axes lie nearest to HSE06's. An atom's spin is the net spin, in electrons, of all the space that is nearer to it than to any other atom, so a vacancy's is shared among its neighbours. The parts by angular momentum are those within its PAW sphere, which misses much of a diffuse orbital and can take in some of a neighbour's. Places are in Å from the defect's middle. They and the axes are in the Cartesian frame of the primitive cell below. A small v is a vacancy.", "notes": ["Another state, with S = 3/2, was relaxed too, and in HSE06 lies 0.24 eV above this one.", "Spin lies in the d shell of Re. Except in high-spin d⁵ and octahedral d³, the missing orbital term can change its couplings by up to a factor of three, or even their sign.", "No a is given for Re. ", "Re's b may be too large, through its PAW file."], "structure_in_HSE06": {"in_words": "One Re lies on a 4-fold site of Si, with 4 O at 1.86 to 1.89 Å.", "atoms_as_element_x_y_z_spin": ["Re 0.00 0.00 0.00 0.73", "O -0.15 -1.26 -1.36 0.05", "O -0.99 -0.72 1.40 0.05", "O -0.07 1.61 -0.99 0.07", "O 1.45 0.74 0.97 0.07"]}, "spin_on_all_atoms_by_element": {"HSE06": {"O": 0.24, "Re": 0.73, "Si": 0.02}, "DD-PBE0": {"O": 0.23, "Re": 0.76, "Si": 0.02}, "r²SCAN": {"O": 0.25, "Re": 0.72, "Si": 0.02}, "PBEsol": {"O": 0.28, "Re": 0.69, "Si": 0.03}}, "isotopes": {"¹⁸⁷Re": {"I": "5/2", "γ/2π_MHz/T": 9.817, "Q_barn": 2.07, "natural_abundance_percent": 62.6, "tests_on_radicals": {"with pure d spin": {"all_electron_a_in_HSE06_MHz": -1908, "VASP's_error_percent": {"HSE06": -3, "r²SCAN": 2, "PBEsol": 18}}}}, "¹⁷O": {"I": "5/2", "γ/2π_MHz/T": -5.774, "Q_barn": -0.0256, "natural_abundance_percent": 0.038, "tests_on_radicals": {"with s-like spin": {"all_electron_a_in_HSE06_MHz": -275, "VASP's_error_percent": {"HSE06": 3, "r²SCAN": 15, "PBEsol": 6}}, "with pure p spin": {"all_electron_a_in_HSE06_MHz": -58.8, "VASP's_error_percent": {"HSE06": 5, "r²SCAN": 69, "PBEsol": 19}}, "VASP's_error_in_b_in_HSE06_percent": 2}}, "²⁹Si": {"I": "1/2", "γ/2π_MHz/T": -8.465, "natural_abundance_percent": 4.6832, "tests_on_radicals": {"with s-like spin": {"all_electron_a_in_HSE06_MHz": -416, "VASP's_error_percent": {"HSE06": 1, "r²SCAN": -5, "PBEsol": 2}}, "with pure p spin": {"all_electron_a_in_HSE06_MHz": -145, "VASP's_error_percent": {"HSE06": 3, "r²SCAN": -15, "PBEsol": 8}}, "VASP's_error_in_b_in_HSE06_percent": -1}}}, "about_the_shells": "No symmetry was imposed on the runs. The approximate point group has those of the crystal's operations that keep the nearby atoms within 0.07 Å (0.2 Å in a flexible network, if its bonds match), and the main spins and their couplings within 15%, in HSE06 or on a mesh if one was run. Spins and tensors are averaged over it, since the supercell and its k-point often have less symmetry than the defect. Where they split like nuclei by more than that, the group found is too low. A shell is the nuclei of one element that lie about as far from the defect's middle and whose principal values match within about 5% of the largest, by symmetry or by chance. Its values are their mean, and its place, neighbours and axis are those of one of them. Only the defect's own atoms, those with the most spin and the most strongly coupled are given, and none that lies nearly as close to the defect's image in the next cell. The values are for one frozen structure, whose spin can be gathered on fewer atoms than ESR finds. A real centre that hops or tunnels between like distortions shows their average, and one on another of the host's sites may differ.", "approximate_point_group": "C2", "shells": [{"nucleus": "¹⁸⁷Re", "count": 1, "role": "the defect's own and the one with the most spin in HSE06", "place_Å": "0.00 0.00 0.00", "neighbours": "4 O at 1.86 to 1.89 Å", "spin_on_each_atom": {"HSE06": 0.735, "DD-PBE0": 0.755, "r²SCAN": 0.724, "PBEsol": 0.689}, "spin_in_its_sphere_in_HSE06": {"s": 0.004, "p": 0.003, "d": 0.773}, "axial_b_MHz": {"HSE06": -226, "DD-PBE0": -231, "r²SCAN": -201, "PBEsol": -219}, "axis_of_b_in_HSE06": "0.78 -0.45 -0.44"}, {"nucleus": "¹⁷O", "count": 2, "place_Å": "-0.07 1.61 -0.99", "from_the_nearest_atom_with_the_most_spin_Å": 1.89, "neighbours": "1 Si at 1.62 Å and 1 Re at 1.89 Å", "spin_on_each_atom": {"HSE06": 0.066, "DD-PBE0": 0.061, "r²SCAN": 0.066, "PBEsol": 0.078}, "spin_in_its_sphere_in_HSE06": {"p": 0.035}, "isotropic_a_MHz": {"HSE06": -1.85, "DD-PBE0": -2.57, "r²SCAN": -7.18, "PBEsol": -0.4}, "core's_part_of_a_in_HSE06_MHz": 6.45, "axial_b_MHz": {"HSE06": -11.6, "DD-PBE0": -11.3, "r²SCAN": -12.0, "PBEsol": -11.8}, "principal_values_in_HSE06_MHz": [-25.0, 12.3, 7.2], "axis_of_b_in_HSE06": "0.46 0.68 0.57", "quadrupole_coupling_eQVzz/h_MHz": {"HSE06": -4.72, "DD-PBE0": -4.78, "r²SCAN": -4.58, "PBEsol": -4.48}, "η_in_HSE06": 0.35}, {"nucleus": "²⁹Si", "count": 2, "place_Å": "-1.34 2.09 -1.88", "from_the_nearest_atom_with_the_most_spin_Å": 3.11, "neighbours": "4 O at 1.61 to 1.62 Å", "spin_on_each_atom": {"HSE06": 0.005, "DD-PBE0": 0.005, "r²SCAN": 0.006, "PBEsol": 0.007}, "spin_in_its_sphere_in_HSE06": {"s": 0.002, "p": 0.003, "d": 0.001}, "isotropic_a_MHz": {"HSE06": -20.9, "DD-PBE0": -19.0, "r²SCAN": -22.9, "PBEsol": -24.8}, "axial_b_MHz": {"HSE06": -1.79, "DD-PBE0": -1.71, "r²SCAN": -1.82, "PBEsol": -1.94}, "principal_values_in_HSE06_MHz": [-24.4, -19.2, -18.9], "axis_of_b_in_HSE06": "-0.62 0.68 -0.38"}, {"nucleus": "¹⁷O", "count": 2, "place_Å": "-0.15 -1.26 -1.36", "from_the_nearest_atom_with_the_most_spin_Å": 1.86, "neighbours": "1 Si at 1.63 Å and 1 Re at 1.86 Å", "spin_on_each_atom": {"HSE06": 0.053, "DD-PBE0": 0.051, "r²SCAN": 0.058, "PBEsol": 0.058}, "spin_in_its_sphere_in_HSE06": {"p": 0.026}, "isotropic_a_MHz": {"HSE06": 0.6, "DD-PBE0": -0.72, "r²SCAN": -4.8, "PBEsol": 3.22}, "core's_part_of_a_in_HSE06_MHz": 5.11, "axial_b_MHz": {"HSE06": -8.97, "DD-PBE0": -8.94, "r²SCAN": -8.29, "PBEsol": -8.75}, "principal_values_in_HSE06_MHz": [-17.3, 11.3, 7.81], "axis_of_b_in_HSE06": "0.05 -0.60 0.79", "quadrupole_coupling_eQVzz/h_MHz": {"HSE06": -3.83, "DD-PBE0": -3.95, "r²SCAN": -3.67, "PBEsol": -3.54}, "η_in_HSE06": 0.59}, {"nucleus": "²⁹Si", "count": 2, "place_Å": "0.99 -2.32 -1.85", "from_the_nearest_atom_with_the_most_spin_Å": 3.13, "neighbours": "4 O at 1.60 to 1.63 Å", "spin_on_each_atom": {"HSE06": 0.004, "DD-PBE0": 0.004, "r²SCAN": 0.005, "PBEsol": 0.006}, "spin_in_its_sphere_in_HSE06": {"p": 0.001, "d": 0.002}, "isotropic_a_MHz": {"HSE06": -3.86, "DD-PBE0": -3.08, "r²SCAN": -5.18, "PBEsol": -5.41}, "axial_b_MHz": {"HSE06": -0.82, "DD-PBE0": -0.77, "r²SCAN": -0.87, "PBEsol": -0.92}, "principal_values_in_HSE06_MHz": [-5.49, -3.3, -2.78], "axis_of_b_in_HSE06": "-0.50 0.28 0.82"}, {"nucleus": "¹⁷O", "count": 2, "place_Å": "-3.40 0.22 0.68", "from_the_nearest_atom_with_the_most_spin_Å": 3.47, "neighbours": "2 Si at 1.61 to 1.62 Å", "spin_on_each_atom": {"HSE06": 0.0, "DD-PBE0": 0.0, "r²SCAN": 0.0, "PBEsol": 0.001}, "spin_in_its_sphere_in_HSE06": {"p": 0.001}, "isotropic_a_MHz": {"HSE06": -0.52, "DD-PBE0": -0.39, "r²SCAN": -0.21, "PBEsol": -0.8}, "core's_part_of_a_in_HSE06_MHz": 0.09, "axial_b_MHz": {"HSE06": -0.29, "DD-PBE0": -0.27, "r²SCAN": -0.3, "PBEsol": -0.33}, "principal_values_in_HSE06_MHz": [-1.11, -0.27, -0.19], "axis_of_b_in_HSE06": "0.89 -0.45 -0.09", "quadrupole_coupling_eQVzz/h_MHz": {"HSE06": -5.5, "DD-PBE0": -5.59, "r²SCAN": -5.26, "PBEsol": -5.23}, "η_in_HSE06": 0.22}, {"nucleus": "¹⁷O", "count": 2, "place_Å": "2.58 3.18 -1.15", "from_the_nearest_atom_with_the_most_spin_Å": 4.25, "neighbours": "2 Si at 1.61 Å", "spin_on_each_atom": {"HSE06": 0.001, "DD-PBE0": 0.001, "r²SCAN": 0.001, "PBEsol": 0.001}, "isotropic_a_MHz": {"HSE06": -0.61, "DD-PBE0": -0.5, "r²SCAN": -0.81, "PBEsol": -0.91}, "core's_part_of_a_in_HSE06_MHz": 0.06, "axial_b_MHz": {"HSE06": -0.22, "DD-PBE0": -0.21, "r²SCAN": -0.24, "PBEsol": -0.25}, "principal_values_in_HSE06_MHz": [-1.05, -0.38, -0.38], "axis_of_b_in_HSE06": "0.66 0.67 -0.34", "quadrupole_coupling_eQVzz/h_MHz": {"HSE06": -5.5, "DD-PBE0": -5.6, "r²SCAN": -5.25, "PBEsol": -5.22}, "η_in_HSE06": 0.2}, {"nucleus": "¹⁷O", "count": 2, "place_Å": "1.93 -1.63 -2.95", "from_the_nearest_atom_with_the_most_spin_Å": 3.89, "neighbours": "2 Si at 1.61 Å", "spin_on_each_atom": {"HSE06": 0.001, "DD-PBE0": 0.001, "r²SCAN": 0.001, "PBEsol": 0.001}, "spin_in_its_sphere_in_HSE06": {"p": 0.001}, "isotropic_a_MHz": {"HSE06": -0.43, "DD-PBE0": -0.41, "r²SCAN": -0.54, "PBEsol": -0.52}, "core's_part_of_a_in_HSE06_MHz": 0.12, "axial_b_MHz": {"HSE06": -0.28, "DD-PBE0": -0.27, "r²SCAN": -0.31, "PBEsol": -0.31}, "principal_values_in_HSE06_MHz": [-1.0, -0.18, -0.12], "axis_of_b_in_HSE06": "0.75 -0.45 -0.48", "quadrupole_coupling_eQVzz/h_MHz": {"HSE06": -5.49, "DD-PBE0": -5.58, "r²SCAN": -5.24, "PBEsol": -5.22}, "η_in_HSE06": 0.23}], "agreement_between_methods": {"about": "Each is against HSE06. The overlap is 1 − Σ|s − s′|/Σ(|s| + |s′|) over all atoms, and is 1 where their spins are the same. The counts and the mean are over the shells above that have a principal value of 5 MHz or more in HSE06, and the mean is of the changes' sizes, in the principal value whose axis lies nearest to that of HSE06's largest.", "DD-PBE0": {"overlap_of_the_atoms'_spins": 0.98, "shells_with_the_same_sign_of_a": "3 of 4", "same_strongest_shell": true, "mean_change_in_the_largest_principal_value_percent": 8}, "r²SCAN": {"overlap_of_the_atoms'_spins": 0.99, "shells_with_the_same_sign_of_a": "3 of 4", "same_strongest_shell": true, "mean_change_in_the_largest_principal_value_percent": 21}, "PBEsol": {"overlap_of_the_atoms'_spins": 0.95, "shells_with_the_same_sign_of_a": "4 of 4", "same_strongest_shell": false, "mean_change_in_the_largest_principal_value_percent": 18}}, "host_crystal": {"space_group": "P3_221", "primitive_cell_Å": ["4.9192 0.0000 0.0000", "-2.4596 4.2602 0.0000", "0.0000 0.0000 5.4160"], "supercell_matrix": [[-2, 1, 0], [-2, -3, 0], [2, 1, 2]], "nearest_image_Å": 13}, "run_times": ["a rough start in PBEsol or PBEsol+U, an HSE06 relaxation, and the couplings in HSE06 and then in the three other methods, in VASP (144 atoms): 27,165 s on 16 vCPUs (AMD EPYC).", "a rough start in PBEsol or PBEsol+U and an HSE06 relaxation of the other state, in VASP (144 atoms): 4,142 s on 16 vCPUs (AMD EPYC)."]}